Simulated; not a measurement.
{"material": "amorphous Ti₇₃Hf₂₇ oxide", "family": "amorphous high-κ oxides", "design": {"base": "Ti", "second": "Hf", "second_percent": 27, "third": null, "third_percent": 0, "fourth": null, "fourth_percent": 0, "nitrogen": 0}, "nominal_atomic_percent": {"Hf": 9.0, "O": 66.67, "Ti": 24.33}, "method": "One cell of this glass, which learned potentials quenched from the melt and DFT then relaxed. One cell's values scatter about the glass's. Springs kept the hot anions from pairing. So fast a quench leaves more disorder than a real glass has, and the composition may really crystallise or unmix. VASP then calculated the cells in r²SCAN+rVV10 at one k-point, without spin. A cell counts as relaxed if no force is over 0.15 eV/Å. A learned potential proposes how the ions follow a strain or a field, and directions in which it slides are pinned. That can leave one cell's modulus a fifth too high. The moduli are Voigt's averages, an upper bound. Neighbours are counted within 1.32 times the cation's usual distance to its three nearest anions, and their means are over the cations. The mean bond length averages each kind of bond's median. The formation energy is from the elements' crystals and molecules, whose runs had their own cutoff and k-meshes, with no correction. The electrons' responses are plain r²SCAN's. The spectrum is of independent electrons on a finer mesh, with the empty bands raised by HSE06's shift. Tauc's line is fitted where α is 30,000 to 200,000 per cm, and no gap is given where it ends well below the cells' lowest transitions. The index is at 633 nm, from ε∞ in a finite field, with that spectrum's dispersion.", "check_against_measurements": {"summary": "Against measurements on dense films and bulk glasses of oxides and oxynitrides, this method's mean error, and its root-mean-square error in a change, were: density 1% low and 5% (45 cases); Young's modulus 18% low and 21% (29 cases); index 1% high and 3% (34 cases); dielectric constant κ 3% low and 37% (76 cases); Tauc gap 13% low and 23% (31 cases, and 1 with no value). Over amorphous materials of all sorts, they were 1% high and 2% for 50 bond lengths, and 1% high and 13% for 53 coordination numbers. No formation energy or thermal conductivity was compared.", "properties": {"density": {"bar": "met", "least_change_taken_as_resolved": "12%"}, "Young's modulus": {"bar": "missed, with an error in a change of 21% (23% among films), against a bar of 11% and 64% for predicting no change", "least_change_taken_as_resolved": "26%"}, "refractive index": {"bar": "missed, with an error in a change of 4.1% among films, against a bar of 3.5% and 19% for predicting no change", "least_change_taken_as_resolved": "7%"}, "dielectric constant κ": {"bar": "missed, with an error in a change of 37% (45% among films), against a bar of 15% and 90% for predicting no change", "least_change_taken_as_resolved": "57%"}, "Tauc gap": {"bar": "missed, with an error in a change of 23%, against a bar of 9% and 39% for predicting no change", "least_change_taken_as_resolved": "26%"}, "mean bond length": {"bar": "missed, with an error in a change of 2.7% among films, against a bar of 2% and 22% for predicting no change", "least_change_taken_as_resolved": "4%"}, "mean coordination number": {"bar": "missed, with an error in a change of 13% (15% among films), against a bar of 10% and 69% for predicting no change", "least_change_taken_as_resolved": "17%"}}}, "atoms_in_the_cell": {"Hf": 9, "O": 66, "Ti": 24}, "density_g_per_cm3": 5.564, "youngs_modulus_gpa": 137.843, "mean_coordination": 5.909, "mean_bond_length_angstrom": 1.99, "formation_energy_ev_per_atom": -3.421, "bulk_modulus_gpa": 116.039, "shear_modulus_gpa": 52.934, "failures": [], "structure_from_the_learned_potential": {"cubic_cell_side_angstrom": 10.473, "positions_angstrom": {"Hf": [[2.87, 3.851, 5.388], [2.905, 8.747, 6.588], [6.064, 5.53, 10.105], [8.986, 1.108, 9.841], [5.641, 2.185, 4.12], [0.752, 6.147, 6.159], [4.91, 5.263, 3.183], [3.055, 6.001, 8.676], [6.392, 9.691, 6.604]], "O": [[6.724, 7.589, 0.025], [2.351, 5.071, 7.041], [6.684, 7.771, 7.317], [4.778, 1.958, 8.853], [8.791, 9.941, 0.479], [0.956, 9.104, 9.958], [3.208, 5.4, 2.006], [7.06, 6.119, 5.462], [4.689, 2.813, 6.284], [4.365, 5.615, 5.133], [9.514, 0.545, 8.007], [8.625, 7.926, 2.617], [10.155, 1.595, 5.609], [7.093, 9.695, 8.752], [6.547, 3.655, 9.457], [1.624, 10.227, 4.074], [4.758, 10.157, 7.757], [0.331, 1.684, 2.645], [7.545, 5.017, 0.985], [6.52, 2.012, 2.352], [5.874, 0.382, 5.007], [6.179, 9.37, 2.165], [3.205, 0.256, 6.06], [1.637, 6.355, 10.231], [10.333, 5.759, 8.164], [7.379, 3.848, 6.768], [9.148, 2.946, 8.32], [1.626, 7.482, 7.8], [4.731, 9.633, 0.034], [8.625, 0.185, 3.268], [0.99, 9.815, 6.584], [3.889, 8.393, 2.815], [9.205, 3.415, 3.303], [6.913, 1.311, 10.346], [6.948, 8.656, 4.569], [6.44, 4.137, 3.897], [3.014, 1.765, 1.05], [9.673, 7.742, 5.649], [9.508, 4.869, 6.014], [5.172, 5.197, 7.912], [4.226, 0.632, 3.304], [6.838, 1.425, 7.459], [1.124, 7.357, 2.435], [5.781, 6.713, 2.172], [1.431, 5.0, 4.68], [2.045, 7.734, 5.077], [2.073, 9.984, 1.741], [3.329, 4.209, 9.705], [7.805, 2.298, 4.972], [4.37, 6.756, 10.276], [5.249, 4.087, 1.173], [4.081, 7.364, 7.541], [2.519, 0.541, 8.84], [0.392, 1.414, 0.047], [9.401, 8.32, 8.268], [8.313, 10.255, 6.082], [4.049, 3.398, 3.615], [4.725, 8.54, 5.479], [1.523, 3.817, 1.279], [8.804, 2.764, 0.672], [2.079, 2.204, 4.302], [7.674, 5.926, 8.755], [8.574, 5.784, 3.58], [2.129, 2.387, 6.8], [9.362, 7.127, 0.045], [10.162, 5.176, 1.665]], "Ti": [[8.503, 1.842, 6.842], [5.412, 6.45, 6.488], [5.053, 8.048, 1.055], [5.894, 3.196, 7.735], [8.069, 4.384, 4.75], [8.71, 6.247, 1.604], [6.898, 2.916, 0.861], [9.36, 1.67, 3.944], [3.525, 1.345, 7.596], [8.029, 9.542, 2.031], [7.693, 7.875, 8.949], [5.618, 0.238, 9.394], [2.104, 8.581, 3.296], [8.876, 4.733, 7.846], [0.317, 7.526, 9.395], [9.738, 9.442, 6.846], [1.491, 5.81, 1.516], [2.528, 1.05, 2.782], [10.307, 3.15, 1.709], [3.376, 3.596, 0.865], [1.741, 0.224, 10.47], [5.258, 9.451, 3.848], [1.519, 1.012, 5.595], [8.201, 7.366, 4.554]]}}, "structure_relaxed_by_dft": {"cubic_cell_side_angstrom": 10.438, "positions_angstrom": {"Hf": [[2.864, 3.867, 5.348], [2.95, 8.769, 6.698], [6.025, 5.492, 9.995], [8.989, 1.123, 9.807], [5.595, 2.173, 4.107], [0.776, 6.17, 6.126], [4.907, 5.269, 3.165], [3.004, 5.962, 8.677], [6.401, 9.656, 6.566]], "O": [[6.655, 7.53, 10.432], [2.355, 5.067, 6.997], [6.701, 7.741, 7.282], [4.757, 1.945, 8.786], [8.768, 9.918, 0.475], [0.956, 9.038, 9.974], [3.231, 5.468, 1.998], [7.03, 6.091, 5.432], [4.705, 2.815, 6.182], [4.35, 5.593, 5.113], [9.457, 0.518, 7.975], [8.598, 7.919, 2.593], [10.119, 1.592, 5.6], [7.075, 9.642, 8.737], [6.529, 3.606, 9.397], [1.551, 10.224, 4.059], [4.744, 10.079, 7.71], [0.29, 1.665, 2.608], [7.499, 4.983, 0.931], [6.495, 2.011, 2.337], [5.843, 0.359, 4.974], [6.128, 9.354, 2.144], [3.22, 0.266, 5.993], [1.599, 6.323, 10.253], [10.349, 5.731, 8.148], [7.389, 3.804, 6.735], [9.129, 2.915, 8.295], [1.637, 7.474, 7.819], [4.691, 9.579, 0.02], [8.556, 0.19, 3.268], [1.016, 9.799, 6.584], [3.862, 8.344, 2.858], [9.191, 3.436, 3.336], [6.889, 1.297, 10.303], [6.924, 8.62, 4.532], [6.41, 4.116, 3.881], [3.003, 1.752, 1.028], [9.665, 7.731, 5.592], [9.481, 4.909, 5.988], [5.156, 5.156, 7.883], [4.186, 0.634, 3.298], [6.802, 1.387, 7.411], [1.081, 7.34, 2.511], [5.817, 6.727, 2.191], [1.435, 5.032, 4.627], [2.08, 7.762, 5.135], [2.075, 9.944, 1.751], [3.242, 4.169, 9.703], [7.766, 2.28, 4.937], [4.326, 6.698, 10.252], [5.223, 4.098, 1.141], [4.087, 7.324, 7.591], [2.535, 0.379, 8.739], [0.451, 1.367, 10.405], [9.396, 8.278, 8.2], [8.302, 10.235, 6.018], [4.017, 3.403, 3.534], [4.75, 8.457, 5.522], [1.555, 3.816, 1.515], [8.792, 2.747, 0.693], [2.056, 2.218, 4.296], [7.663, 5.883, 8.691], [8.502, 5.761, 3.523], [2.14, 2.39, 6.799], [9.239, 7.143, 10.43], [10.092, 5.194, 1.56]], "Ti": [[8.462, 1.817, 6.804], [5.381, 6.497, 6.444], [5.017, 7.987, 1.047], [5.863, 3.196, 7.68], [8.017, 4.364, 4.753], [8.617, 6.242, 1.58], [6.877, 2.918, 0.849], [9.334, 1.648, 3.932], [3.506, 1.318, 7.563], [7.983, 9.526, 2.015], [7.712, 7.83, 8.932], [5.613, 0.215, 9.359], [2.077, 8.558, 3.362], [8.89, 4.71, 7.818], [0.312, 7.486, 9.381], [9.724, 9.421, 6.801], [1.482, 5.808, 1.59], [2.495, 1.058, 2.766], [10.24, 3.207, 1.777], [3.357, 3.586, 0.908], [1.782, 0.185, 10.429], [5.236, 9.399, 3.828], [1.522, 1.021, 5.593], [8.186, 7.337, 4.514]]}}, "run_times": ["melt and quench on the learned potential PET-MAD-S 1.6 (with VASP's single points, to correct its pressure), 6 runs (99 to 102 atoms): 4,792 to 8,827 s each on 4 vCPUs (AMD EPYC, Intel Xeon).", "r²SCAN+rVV10 relaxation in VASP, 6 runs (99 to 102 atoms): 364 to 2,160 s each on 16 vCPUs (AMD EPYC, Intel Xeon).", "r²SCAN response to a field in VASP, 4 runs (99 to 102 atoms): 1,251 to 1,629 s each on 16 vCPUs (AMD EPYC).", "r²SCAN+rVV10 force constants in VASP, 4 runs (99 to 102 atoms): 734 to 1,668 s each on 16 vCPUs (AMD EPYC, Intel Xeon).", "r²SCAN+rVV10 elastic constants in VASP, 6 runs (99 to 102 atoms): 917 to 2,945 s each on 16 vCPUs (AMD EPYC, Intel Xeon).", "HSE06 levels in VASP, 4 runs (99 to 102 atoms): 288 to 509 s each on 16 vCPUs (AMD EPYC, Intel Xeon).", "r²SCAN optical spectrum in VASP, 4 runs (99 to 102 atoms): 940 to 1,114 s each on 16 vCPUs (AMD EPYC, Intel Xeon)."]}